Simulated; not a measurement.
{"formula": "BaSr2AlO4F", "space_group": "I4/mcm", "property": "point defect", "of": {"defect": "La on Sr's site"}, "method": {"name": "HSE06 supercell at one k-point, with the atoms held where r²SCAN left them after a search in PBEsol, and corrected for its size", "program": "VASP 6.6.1, with our DFT code for the band gap and the permittivities, and pydefect 0.10.1 for the correction", "known_error": "Twenty donors' levels were 0.13 eV from measured ones on average, but the eight deeper than 0.1 eV were 0.3 off and the worst 1.2."}, "notes": ["Charges from +1 to −3 were calculated, in a supercell of 72 atoms whose images lie 9.8 Å apart. There, at one mean-value k-point, away from Γ, VASP relaxed 19 defect structures with PBEsol, and then, with r²SCAN, the best at each charge that the defect held. A relaxation stops, often at its first step in the second functional, once it is predicted to gain under 4 meV more in the first or 8 meV in the second, and that gain is counted. One that runs out of steps may have up to 50 meV left. The size correction (after Kumagai and Oba) uses a static permittivity of 12.2 to 13.9 by axis.", "Where La has a partly filled d or f shell, its levels are less sure, since its structures and spins are r²SCAN's, and a hybrid too can misplace such a shell.", "Only the nearest neighbours are listed, so longer bonds may be left out.", "The remaining notes are on the crystal's structure and ground state.", "The gap in r²SCAN is typically 20 to 30% too narrow, by our tests."], "caution": "Some of these results are doubtful; see the notes after them.", "structure": {"cell": {"a": 6.901, "c": 11.206}, "sites": [["Ba", "4a", 0, 0, 0.25], ["Sr", "8h", 0.1688, 0.6688, 0], ["Al", "4b", 0, 0.5, 0.25], ["O", "16l", 0.1385, 0.6385, 0.3535], ["F", "4c", 0, 0, 0]], "relaxed_in": "r²SCAN", "starting_structure": "a calculated one from the Materials Cloud three-dimensional crystals database, as copied in the data set Massive Atomic Diversity"}, "values": {"host_band_gap_eV": 6.12, "stable_charges": null, "transition_levels": [{"charges": "+1/0", "above_valence_band_eV": null, "below_conduction_band_eV": null}]}, "ground_state": {"method": "r²SCAN", "program": "our DFT code", "energy_above_hull_meV_per_atom": 0, "magnetic_order": "none"}, "notes_on_the_results": {"notes": ["VASP then ran HSE06 on two of the defect's structures and on the perfect cell, with the atoms held. Those are the states that were stable in r²SCAN or might become so, and the hybrid hasn't tested any other charge. The valence-band top is the perfect cell's highest level, moved by r²SCAN's step from its k-point to the true top, and the gap of 6.1 eV is HSE06's by our DFT code.", "The study in r²SCAN has these doubts. At a charge of 0 the electron settles on La, whose empty 4f levels r²SCAN puts too low, so that charge's energy and levels aren't settled. The hybrid ran only on its structures, so a level beside a charge of 0 isn't settled here either.", "As the Fermi level rises through the gap, the defect's charge seems to go from +1 to 0. (+1/0) isn't settled, and came out 5.43 eV above the valence-band top and 0.68 eV below the conduction-band bottom. No negative state was found to be stable in the gap (but no starting structure put a second electron into the first one's distortion).", "Counting from the valence-band top, the study from r²SCAN's energies, in the same gap, has (+1/0) at 4.48 eV. That study's energy at a charge of 0 isn't plain r²SCAN's, whose self-interaction tends to spread a carrier. The trapped electron's energy is taken from its orbital, as calculated in the same structure without that carrier. Not all of that study's levels are settled.", "At a charge of +1, it has 6 O at 2.45 to 2.57 Å and 2 F at 2.56 Å, where Sr had 6 O at 2.50 to 2.69 Å and 2 F at 2.57 Å. At a charge of 0, with one unpaired electron and 74% of the atoms' spin on one La, it has 6 O at 2.51 to 2.74 Å and 2 F at 2.61 Å, where Sr had 6 O at 2.50 to 2.69 Å and 2 F at 2.57 Å.", "With self-interaction taken out, the study in r²SCAN traps an electron 1.64 eV from the conduction-band bottom, at a charge of 0. Methods can differ by half an eV or more on such a carrier, even on one structure.", "HSE06 often makes so wide a gap too narrow, by a few tenths of an eV or, in the widest, by over 2 eV, so levels may lie further from one edge or both than is given, and one just inside the true gap may be missed."]}, "run_times": {"this_property": ["Our DFT code, r²SCAN single point (18 atoms, 32 k-points): 8 s on 4 vCPUs (AMD EPYC).", "Our DFT code, HSE06 single point with band energies (18 atoms, 3×3×3 k-mesh, bands at 2 k-points): 40 s on 16 vCPUs (AMD EPYC).", "Our DFT code, r²SCAN single point with band energies (18 atoms, 75 k-points, bands at 4 k-points): 9 s on 4 vCPUs (AMD EPYC).", "Our DFT code, r²SCAN DFPT Γ-point phonons, permittivity and Born charges with their ground state (18 atoms, 32 k-points, further k-points of its own for the field's response): 32 s on 16 vCPUs (AMD EPYC).", "pydefect, finite-size charge corrections, 27 runs: 2 to 6 s each on 4 vCPUs, summing to 88 s.", "Its runs, timed or not, include those on the perfect crystal, and the semilocal search for the defect's structures."]}}